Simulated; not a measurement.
{"title": "On ScF₃(100) at its fivefold site, one Sc atom takes 3 NMe₂ in exchange for the surface's halide", "sort": "ligand exchange", "process": "A model of a step in thermal atomic layer etching. Materials and reagents are varied systematically, so this pair needn't be a known or workable etch.", "surface": "ScF₃(100) at its fivefold site. The reacting atom is one of the top Sc atoms, chosen for its low coordination. It starts with 5 F as neighbours, of which no F is terminal.", "notation": "Each energy is that of its equation's right side less the left, so it's negative where energy is released. What isn't in square brackets is a gas. NMe₂ is dimethylamide.", "series": [{"series": "On fluorides and fluorinated surfaces, a metal atom takes 3 NMe₂ in exchange for the surface's halide", "what_changes": "the surface", "here": "ScF₃(100) at its fivefold site"}, {"series": "On ScF₃(100) at its fivefold site, one Sc atom takes 3 of an anionic ligand in exchange for the surface's halide", "what_changes": "the ligand", "here": "NMe₂"}, {"series": "On ScF₃(100) at its fivefold site, one Sc atom takes one NMe₂ after another", "what_changes": "their number", "here": 3}, {"series": "On fluorides and fluorinated surfaces, a metal atom takes as many NMe₂ as its valence", "what_changes": "the surface", "here": "ScF₃(100) at its fivefold site"}], "method": {"slab": "The slab was cut from the crystal, at r²SCAN+rVV10's lattice, as a stoichiometric and nonpolar one whose ending the learned potential PET-MAD chose. Both its sides were relaxed in r²SCAN+rVV10 before its lowest atoms were held. For this record DFT relaxed all but the 35 held atoms of the slab's 120 (Sc₃₀F₉₀), in a periodic cell of 12.72 by 12.72 Å at 90° (1.62 nm²) that is 32.5 Å high.", "dft": "Plane-wave PAW DFT in our DFT code, with a cutoff of 570 eV (around which the plane waves fade out), the Γ point alone, Gaussian smearing of 0.02 eV and a dipole correction. Each gas is one molecule in a box, at the same cutoff. Structures were converged on r²SCAN+rVV10's own forces, to 0.03 eV/Å unless a doubt says otherwise, by our optimiser, in which a learned potential only chooses the next point. Each energy is then a single point with a search for lower electronic states, magnetic ones included. The values in HSE06-D3(BJ), rev-vdW-DF2, RPBE and ωB97M-V are such single points on r²SCAN+rVV10's structures, and not those methods' own minima or saddles. RPBE has no dispersion term, so can put a state that dispersion binds, as it does a large adsorbed molecule, far too high.", "search": "Each changed surface was searched with the potential PET-MAD-S 1.6, learned from r²SCAN without spin, with D3(BJ) added, in 432 to 528 relaxations from random starts, short hot dynamics, ligands placed anew and hops of anions. Only forms in which every ligand is whole and bonded to the reacting atom, and no other metal atom has moved by over 1.6 Å, were counted. Those counts include a deeper search, from new starts and with more moves of anions, for the surface with 2 NMe₂ on its Sc atom and 2 F fewer, the surface with 3 NMe₂ on its Sc atom and 3 F fewer and the surface without its Sc atom and 3 F. The vacancy was also searched without the limit on moves. More starts were then made from these states' forms and their relatives' (with other ligands, or more or fewer, on this slab or a like one), and most were first relaxed and ranked with a second learned potential. Such a start led DFT to the given form of [the surface without its Sc atom and 3 F] and [the surface without its Sc atom and 3 F, with its other metal atoms free to change sites]. This record's counts and times leave out that ranking, and the starts that weren't kept. Molecules' shapes and spins were searched with the learned potential OrbMol-v2. DFT relaxed the lowest one or few of each, and its own lowest is given. A lower form may exist.", "crystal": "The bulk crystal is ScF₃ in the space group Pm-3m, relaxed in r²SCAN+rVV10, with a 5×5×5 mesh of k-points."}, "known_errors": ["This sort missed our check against the temperatures at which chlorosilanes and TiCl₄ begin to etch fluoride powders, which tests only an order. Over 17 cases, the energy of an atom's whole removal from one flat face in r²SCAN+rVV10 put 28 of 38 like pairs (74%) in the measured order, where the mark was 75% and chance gives 50%. Those cases rest on seven slabs, and no other ligand or sort of surface was tested.", "A search with twice the effort and another seed led DFT to a form of one of the changed surfaces over 0.1 eV lower in 11 of 46 repeated cases (by up to 1.33 eV). Those repeats were made without any deeper search. On halides, slabs with 1.5 to 2.1 times the atoms changed 12 cases' energies by 0.076 eV on average (2.1% of their mean size), and by at most 0.22. VASP, on the same structures and where it found the same total moments, changed 26 cases' energies by 0.035 eV on average (1.3% of their mean size), and by at most 0.18. A finer k-mesh changed 24 cases' energies by 0.007 eV on average (0.2% of their mean size), and by at most 0.08.", "With two or more ligands on the atom, one search alone can miss a far lower form. ", "Molecules and crystals passed our check of the changes between like cases, against measured or tabulated enthalpies, which include the vibrations that these energies lack. r²SCAN+rVV10's mean errors, with their shares of the enthalpies' mean size, were 0.17 eV (5%) for 19 sublimations of halides, 0.10 eV (9%) for 13 gaseous dimers and adducts, 0.31 eV (33%) for 9 gas reactions that each exchange two to four F for Cl (half of it from InF₃ alone) and 0.33 eV (35%) for 4 reactions that form gaseous acetylacetonates. In the first two groups its values mostly lie above the enthalpies. On r²SCAN+rVV10's structures the four shares were 4, 8, 50 and 52% in HSE06-D3(BJ); 11, 10, 39 and 46% in rev-vdW-DF2; 43, 42, 41 and 53% in RPBE; 4, 5, 35 and 24% in ωB97M-V.", "Energies are electronic ones, extrapolated to no smearing, with no zero-point, thermal or entropy terms and no spin–orbit coupling. They hold for this slab and coverage, and the slab's size wasn't varied for this case.", "These are differences between minima. No barrier was calculated, nor any decomposition of the ligands, and each gas is the one written molecule, though some would condense or form larger ones."], "doubts": ["Some of these results are doubtful; see the notes after them."], "values": [{"quantity": "energy to take up the last ligand from its acid", "definition": "[the surface with 2 NMe₂ on its Sc atom and 2 F fewer] + HNMe₂ → [the surface with 3 NMe₂ on its Sc atom and 3 F fewer] + HF", "eV": {"r²SCAN+rVV10": 1.61, "HSE06-D3(BJ)": 1.68, "rev-vdW-DF2": 1.48, "RPBE": 1.83, "ωB97M-V": 1.68}, "agreement": "The 4 methods with dispersion agree on the sign, and span 0.20 eV, or 12% of r²SCAN+rVV10's value. RPBE, without dispersion, has the same sign as r²SCAN+rVV10."}, {"quantity": "energy for the atom to leave with its ligands", "definition": "[the surface with 3 NMe₂ on its Sc atom and 3 F fewer] → [the surface without its Sc atom and 3 F] + Sc(NMe₂)₃", "eV": {"r²SCAN+rVV10": 4.9, "HSE06-D3(BJ)": 5.06, "rev-vdW-DF2": 4.5, "RPBE": 2.89, "ωB97M-V": 4.96}, "agreement": "The 4 methods with dispersion agree on the sign, and span 0.56 eV, or 11% of r²SCAN+rVV10's value. RPBE, without dispersion, has the same sign as r²SCAN+rVV10."}, {"quantity": "energy for the atom to leave as its plain halide", "definition": "[the starting surface] → [the surface without its Sc atom and 3 F] + ScF₃", "eV": {"r²SCAN+rVV10": 5.04, "HSE06-D3(BJ)": 5.53, "rev-vdW-DF2": 4.78, "RPBE": 4.57, "ωB97M-V": 5.09}, "agreement": "The 4 methods with dispersion agree on the sign, and span 0.75 eV, or 15% of r²SCAN+rVV10's value. RPBE, without dispersion, has the same sign as r²SCAN+rVV10."}, {"quantity": "energy of the whole removal from this site", "definition": "[the starting surface] + 3 HNMe₂ → [the surface without its Sc atom and 3 F] + Sc(NMe₂)₃ + 3 HF", "eV": {"r²SCAN+rVV10": 9.14, "HSE06-D3(BJ)": 9.45, "rev-vdW-DF2": 8.73, "RPBE": 8.85, "ωB97M-V": 9.22}, "agreement": "The 4 methods with dispersion agree on the sign, and span 0.72 eV, or 8% of r²SCAN+rVV10's value. RPBE, without dispersion, has the same sign as r²SCAN+rVV10."}, {"quantity": "energy of the vacancy's healing", "definition": "[the surface without its Sc atom and 3 F] → [the surface without its Sc atom and 3 F, with its other metal atoms free to change sites]", "eV": {"r²SCAN+rVV10": -0.47, "HSE06-D3(BJ)": -0.46, "rev-vdW-DF2": -0.44, "ωB97M-V": -0.5}}, {"quantity": "energy of the whole removal from the bulk crystal", "definition": "[one Sc atom's share of the bulk crystal] + 3 HNMe₂ → Sc(NMe₂)₃ + 3 HF", "eV": {"r²SCAN+rVV10": 7.86, "HSE06-D3(BJ)": 7.62, "rev-vdW-DF2": 7.22, "RPBE": 6.75, "ωB97M-V": 7.92}, "agreement": "The 4 methods with dispersion agree on the sign, and span 0.70 eV, or 9% of r²SCAN+rVV10's value. RPBE, without dispersion, has the same sign as r²SCAN+rVV10."}, {"quantity": "energy to take up the last ligand from another reagent", "definition": "[the surface with 2 NMe₂ on its Sc atom and 2 F fewer] + Ga(NMe₂)₃ → [the surface with 3 NMe₂ on its Sc atom and 3 F fewer] + GaF(NMe₂)₂", "eV": {"r²SCAN+rVV10": 0.87, "HSE06-D3(BJ)": 0.99, "rev-vdW-DF2": 0.79, "RPBE": 0.92, "ωB97M-V": 0.98}, "agreement": "The 4 methods with dispersion agree on the sign, and span 0.20 eV, or 23% of r²SCAN+rVV10's value. RPBE, without dispersion, has the same sign as r²SCAN+rVV10."}, {"quantity": "energy of the whole removal from this site by that reagent", "definition": "[the starting surface] + 3 Ga(NMe₂)₃ → [the surface without its Sc atom and 3 F] + Sc(NMe₂)₃ + 3 GaF(NMe₂)₂", "eV": {"r²SCAN+rVV10": 6.93, "HSE06-D3(BJ)": 7.4, "rev-vdW-DF2": 6.65, "RPBE": 6.11, "ωB97M-V": 7.12}, "agreement": "The 4 methods with dispersion agree on the sign, and span 0.75 eV, or 11% of r²SCAN+rVV10's value. RPBE, without dispersion, has the same sign as r²SCAN+rVV10."}], "notes": ["In the search for the surface with 2 NMe₂ on its Sc atom and 2 F fewer, the learned potential met a form 0.45 eV below its own lowest, in which a ligand was no longer bonded to the reacting atom, and which DFT didn't calculate. That form was passed over, so the state may be metastable.", "In the search for the surface with 3 NMe₂ on its Sc atom and 3 F fewer, the learned potential met a form 0.26 eV below its own lowest, in which a ligand was no longer bonded to the reacting atom, and which DFT didn't calculate. That form was passed over, so the state may be metastable.", "With 3 NMe₂, the Sc atom has moved 3.3 Å from its site, and is already partly removed.", "The energies of leaving and removal are to the vacancy at the atom's own site. Adding the energy of healing gives them once its neighbours have moved. The healed form includes a wider rearrangement of the slab."], "states": {"about": "All of these are r²SCAN+rVV10's, unless a key names another method. An atom's number is its place in the cell, and a bonded neighbour is any atom within about 1.3 times the sum of the covalent radii. A slab's gap and edges are those of the whole thin slab at its k-points, surface states and underside included, so they aren't the material's own. Where a molecule has no bound empty level, its LUMO is a state of its box. The dipole is the whole cell's, and is positive where its positive end is on top. Numbers differ from state to state. Positions are those of the reacting atom, its ligands and their bonded neighbours, or of the atoms around a vacancy, with the vacuum along +z.", "each": [{"state": "the starting surface", "formula": "Sc₃₀F₉₀", "bonded_neighbours_Å": {"Sc23": "F70 1.92, F97 1.98, F98 1.99, F99 1.99, F92 1.99"}, "bonds_that_tie_it_to_the_surface_Å": {"Sc23": [1.92, 1.98, 1.99, 1.99, 1.99]}, "bader_charges_e": {"Sc23": 2.27}, "gap_eV": {"r²SCAN+rVV10": 5.96, "HSE06-D3(BJ)": 7.66}, "band_edges_from_the_vacuum_eV": {"r²SCAN+rVV10": {"highest_filled": -10.08, "lowest_empty": -4.12}, "HSE06-D3(BJ)": {"highest_filled": -11.18, "lowest_empty": -3.52}}, "dipole_e_Å": 0.01, "positions_Å": "Sc23 8.91 1.27 15.91; F70 8.82 1.41 13.99; F92 10.78 0.63 16.08; F97 9.55 3.12 16.28; F98 7.06 1.87 16.30; F99 8.31 -0.61 16.11"}, {"state": "the surface with 2 NMe₂ on its Sc atom and 2 F fewer", "formula": "Sc₃₀C₄H₁₂N₂F₈₈", "other_starts_relaxed_by_dft_lie_higher_by_eV": [0.07, 0.26, 0.36], "bonded_neighbours_Å": {"Sc23": "F97 2.02, F98 2.03, F70 2.05, F92 2.14, N119 2.28, N128 2.32"}, "bonds_that_tie_it_to_the_surface_Å": {"Sc23": [2.02, 2.03, 2.05, 2.14]}, "ligands'_bonds_to_metal_atoms_Å": ["NMe₂: N119–Sc23 2.28, N119–Sc26 2.26", "NMe₂: N128–Sc23 2.32, N128–Sc30 2.23"], "rise_from_its_starting_place_Å": 0.1, "bader_charges_e": {"Sc23": 2.19, "N119": -1.25, "N128": -1.25, "sum over the ligands": -1.2}, "gap_eV": {"r²SCAN+rVV10": 3.28, "HSE06-D3(BJ)": 4.61}, "dipole_e_Å": 0.79}, {"state": "the surface with 3 NMe₂ on its Sc atom and 3 F fewer", "formula": "Sc₃₀C₆H₁₈N₃F₈₇", "other_starts_relaxed_by_dft_lie_higher_by_eV": [0.07, 0.43, 0.88, 1.59, 1.97], "bonded_neighbours_Å": {"Sc23": "N118 1.98, N136 2.25, N127 2.29, F96 2.08, F108 2.12, F95 2.54"}, "bonds_that_tie_it_to_the_surface_Å": {"Sc23": [2.08, 2.12, 2.54]}, "ligands'_bonds_to_metal_atoms_Å": ["NMe₂: N118–Sc23 1.98", "NMe₂: N127–Sc22 2.16, N127–Sc23 2.29", "NMe₂: N136–Sc23 2.25, N136–Sc25 2.15"], "rise_from_its_starting_place_Å": 1.93, "bader_charges_e": {"Sc23": 2.03, "N118": -1.23, "N127": -1.25, "N136": -1.27, "sum over the ligands": -1.71}, "gap_eV": {"r²SCAN+rVV10": 1.67, "HSE06-D3(BJ)": 2.87}, "band_edges_from_the_vacuum_eV": {"r²SCAN+rVV10": {"highest_filled": -5.06, "lowest_empty": -3.39}, "HSE06-D3(BJ)": {"highest_filled": -5.64, "lowest_empty": -2.78}}, "dipole_e_Å": 0.68, "positions_Å": "Sc22 10.34 4.87 16.18; Sc23 7.92 3.79 17.84; Sc25 6.33 6.27 16.05; F95 8.27 5.43 15.93; F96 6.32 2.64 17.14; F108 9.72 4.87 18.06; N118 8.11 2.85 19.56; C119 7.07 2.00 20.12; C120 9.30 2.81 20.39; H121 6.17 2.02 19.50; H122 6.79 2.32 21.13; H123 7.40 0.95 20.18; H124 9.72 1.80 20.44; H125 9.08 3.12 21.42; H126 10.07 3.48 20.00; N127 9.34 2.96 16.24; C128 8.65 2.44 15.08; C129 10.18 1.90 16.83; H130 8.03 3.21 14.61; H131 8.01 1.58 15.33; H132 9.39 2.09 14.32; H133 10.72 2.26 17.71; H134 10.93 1.56 16.09; H135 9.58 1.03 17.11; N136 6.58 5.58 18.07; C137 7.35 6.56 18.87; C138 5.35 5.26 18.81; H139 8.24 6.88 18.33; H140 7.67 6.13 19.83; H141 6.74 7.45 19.08; H142 4.72 4.57 18.24; H143 4.75 6.16 18.99; H144 5.57 4.80 19.78"}, {"state": "HNMe₂", "formula": "C₂H₇N", "bonded_neighbours_Å": {"H1": "N2 1.01"}, "bader_charges_e": {"H1": 0.34, "N2": -1.03}}, {"state": "HF", "formula": "HF", "bonded_neighbours_Å": {"H1": "F2 0.92"}, "bader_charges_e": {"H1": 0.72, "F2": -0.72}}, {"state": "the surface without its Sc atom and 3 F", "formula": "Sc₂₉F₈₇", "other_starts_relaxed_by_dft_lie_higher_by_eV": [0.4, 0.5, 0.62, 0.79], "bonded_neighbours_Å": {"Sc13": "F39 1.91, F69 2.00, F68 2.00, F70 2.00, F61 2.01", "Sc25": "F100 1.99, F109 2.03, F77 2.04, F90 2.04, F99 2.08, F101 2.21", "Sc23": "F97 2.00, F108 2.01, F95 2.02, F71 2.03, F92 2.11, F96 2.16", "Sc24": "F74 1.98, F98 2.00, F94 2.00, F108 2.13, F97 2.13, F99 2.14", "Sc28": "F86 2.00, F105 2.01, F106 2.03, F89 2.04, F109 2.11, F100 2.14", "F95": "Sc23 2.02, Sc22 2.11", "F90": "Sc25 2.04, Sc29 2.09"}, "gap_eV": {"r²SCAN+rVV10": 5.6, "HSE06-D3(BJ)": 7.32}, "dipole_e_Å": 0.18, "positions_Å": "Sc13 8.92 1.25 11.89; Sc23 7.74 -3.77 15.88; Sc24 6.18 -6.68 15.83; Sc25 3.96 2.60 15.89; Sc28 1.01 4.07 15.81; F90 2.55 1.25 15.30; F95 9.05 -5.18 15.27"}, {"state": "Sc(NMe₂)₃", "formula": "ScC₆H₁₈N₃", "other_starts_relaxed_by_dft_lie_higher_by_eV": [0.0], "bonded_neighbours_Å": {"Sc1": "N2 2.01, N11 2.01, N20 2.01"}, "bader_charges_e": {"Sc1": 1.92, "N2": -1.27, "N11": -1.27, "N20": -1.27}, "homo_lumo_gap_eV": {"r²SCAN+rVV10": 2.98, "HSE06-D3(BJ)": 3.78}, "positions_Å": "Sc1 9.72 9.76 9.18; N2 9.67 10.33 11.10; C3 8.82 9.97 12.21; C4 10.69 11.27 11.51; H5 8.07 9.23 11.90; H6 8.28 10.84 12.62; H7 9.39 9.53 13.04; H8 11.32 11.56 10.67; H9 10.26 12.19 11.93; H10 11.36 10.85 12.29; N11 8.18 8.73 8.41; C12 6.91 8.90 9.08; C13 8.06 7.81 7.30; H14 6.99 9.62 9.90; H15 6.53 7.96 9.51; H16 6.13 9.28 8.40; H17 7.35 8.16 6.54; H18 7.70 6.82 7.64; H19 9.03 7.65 6.82; N20 11.45 9.86 8.16; C21 11.36 9.67 6.73; C22 12.82 10.08 8.58; H23 10.32 9.53 6.42; H24 11.92 8.78 6.39; H25 11.76 10.53 6.17; H26 12.88 10.19 9.66; H27 13.25 10.98 8.12; H28 13.46 9.23 8.29"}, {"state": "ScF₃", "formula": "ScF₃", "bonded_neighbours_Å": {"Sc1": "F3 1.84, F4 1.84, F2 1.84"}, "bader_charges_e": {"Sc1": 2.16, "F4": -0.72}}, {"state": "the surface without its Sc atom and 3 F, with its other metal atoms free to change sites", "formula": "Sc₂₉F₈₇", "other_starts_relaxed_by_dft_lie_higher_by_eV": [0.77, 0.79, 0.99, 1.0, 1.0, 1.1, 1.26], "bonded_neighbours_Å": {"Sc29": "F69 1.92, F96 1.96, F97 2.02, F91 2.02, F95 2.12", "F95": "Sc22 2.11, Sc29 2.12", "F69": "Sc29 1.92, Sc13 2.10", "F97": "Sc29 2.02, Sc23 2.17", "F96": "Sc29 1.96, Sc25 2.12", "F91": "Sc29 2.02, Sc26 2.12", "Sc26": "F81 1.95, F103 2.03, F104 2.04, F98 2.08, F109 2.09, F91 2.12", "Sc21": "F63 1.96, F105 2.04, F93 2.07, F107 2.10, F108 2.10, F92 2.10"}, "gap_eV": {"r²SCAN+rVV10": 5.53, "HSE06-D3(BJ)": 7.13}, "dipole_e_Å": 1.14}, {"state": "Ga(NMe₂)₃", "formula": "GaC₆H₁₈N₃", "bonded_neighbours_Å": {"Ga1": "N11 1.81, N20 1.81, N2 1.81"}, "bader_charges_e": {"Ga1": 1.65, "N20": -1.27}}, {"state": "GaF(NMe₂)₂", "formula": "GaC₄H₁₂N₂F", "bonded_neighbours_Å": {"Ga1": "F2 1.76, N3 1.79, N12 1.79"}, "bader_charges_e": {"Ga1": 1.75, "F2": -0.75, "N12": -1.28}}]}, "notes_on_the_results": {"doubts": ["In the surface without its Sc atom and 3 F, 3 atoms that lay over 6 Å from the site have moved by over 0.9 Å, so its energy includes a wider rearrangement, and may depend on the cell.", "Against the bulk crystal the vacancy costs 1.28 eV in r²SCAN+rVV10 but 1.83 in HSE06-D3(BJ), so its form may be peculiar to the former."]}, "run_times": ["r²SCAN+rVV10 relaxation in our DFT code, with the learned potential PET-MAD choosing the steps, 25 runs (116 to 144 atoms): 44 to 670 s each on 16 vCPUs (AMD EPYC, AMD EPYC 9755, Intel Xeon).", "r²SCAN+rVV10 single point in our DFT code, with a search for lower electronic states, 25 runs (116 to 144 atoms): 87 to 603 s each on 16 vCPUs (AMD EPYC, AMD EPYC 9755, Intel Xeon, Intel Xeon Platinum 8488C).", "search for low forms with the learned potential PET-MAD and D3(BJ), 7 runs (116 to 144 atoms): 1,300 to 4,608 s each on 16 vCPUs (AMD EPYC, Intel Xeon).", "search for low forms with the learned potential PET-MAD and D3(BJ), 3 runs (116 to 120 atoms): 1,536 to 3,007 s each on 32 vCPUs (AMD EPYC).", "rev-vdW-DF2 single point in our DFT code, with a search for lower electronic states, 5 runs (116 to 144 atoms): 55 to 141 s each on 16 vCPUs (AMD EPYC, AMD EPYC 9755, Intel Xeon).", "RPBE single point in our DFT code, with a search for lower electronic states, 5 runs (116 to 144 atoms): 38 to 95 s each on 16 vCPUs (AMD EPYC, AMD EPYC 9755, Intel Xeon).", "HSE06-D3(BJ) single point in our DFT code, with a search for lower electronic states, 5 runs (116 to 144 atoms): 18 to 24 s each on one H100.", "ωB97M-V single point in our DFT code, with a search for lower electronic states (120 atoms): 54 s on one H200.", "ωB97M-V single point in our DFT code, with a search for lower electronic states, 4 runs (116 to 144 atoms): 52 to 60 s each on one H100.", "search for a molecule's low forms with the learned potential OrbMol-v2, 6 runs (2 to 28 atoms): 13 to 105 s each on 8 vCPUs (AMD EPYC, Intel Xeon).", "r²SCAN+rVV10 relaxation of a molecule in our DFT code, with the learned potential OrbMol-v2 choosing the steps, 7 runs (2 to 28 atoms): 12 to 284 s each on 16 vCPUs (AMD EPYC, Intel Xeon).", "r²SCAN+rVV10 single point of a molecule in our DFT code, with a search for lower electronic states, 3 runs (2 to 10 atoms): 32 to 39 s each on 8 vCPUs (AMD EPYC).", "rev-vdW-DF2 single point of a molecule in our DFT code, with a search for lower electronic states, 3 runs (2 to 10 atoms): 18 to 26 s each on 8 vCPUs (AMD EPYC).", "RPBE single point of a molecule in our DFT code, with a search for lower electronic states, 3 runs (2 to 10 atoms): 9 to 13 s each on 8 vCPUs (AMD EPYC).", "HSE06-D3(BJ) single point of a molecule in our DFT code, with a search for lower electronic states, 3 runs (2 to 10 atoms): 19 to 29 s each on 8 vCPUs (AMD EPYC).", "ωB97M-V single point of a molecule in our DFT code, with a search for lower electronic states, 3 runs (2 to 10 atoms): 60 to 83 s each on 8 vCPUs (AMD EPYC).", "r²SCAN+rVV10 single point of a molecule in our DFT code, with a search for lower electronic states, 4 runs (20 to 28 atoms): 36 to 201 s each on 16 vCPUs (AMD EPYC, Intel Xeon).", "rev-vdW-DF2 single point of a molecule in our DFT code, with a search for lower electronic states, 3 runs (20 to 28 atoms): 24 to 67 s each on 16 vCPUs (AMD EPYC, Intel Xeon).", "RPBE single point of a molecule in our DFT code, with a search for lower electronic states, 3 runs (20 to 28 atoms): 15 to 56 s each on 16 vCPUs (AMD EPYC, Intel Xeon).", "HSE06-D3(BJ) single point of a molecule in our DFT code, with a search for lower electronic states (28 atoms): 12 s on one H100.", "ωB97M-V single point of a molecule in our DFT code, with a search for lower electronic states (28 atoms): 30 s on one H100.", "HSE06-D3(BJ) single point of a molecule in our DFT code, with a search for lower electronic states, 2 runs (20 to 28 atoms): 13 to 15 s each on one H200.", "ωB97M-V single point of a molecule in our DFT code, with a search for lower electronic states, 2 runs (20 to 28 atoms): 17 to 29 s each on one H200.", "r²SCAN+rVV10 single point of the bulk crystal in our DFT code, with a search for lower electronic states (4 atoms): 5 s on 16 vCPUs (AMD EPYC).", "rev-vdW-DF2 single point of the bulk crystal in our DFT code, with a search for lower electronic states (4 atoms): 4 s on 16 vCPUs (AMD EPYC).", "RPBE single point of the bulk crystal in our DFT code, with a search for lower electronic states (4 atoms): 5 s on 16 vCPUs (AMD EPYC).", "HSE06-D3(BJ) single point of the bulk crystal in our DFT code, with a search for lower electronic states (4 atoms): 13 s on one H200.", "ωB97M-V single point of the bulk crystal in our DFT code, with a search for lower electronic states (4 atoms): 16 s on one H200."]}